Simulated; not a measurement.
{"formula": "Ba6TeS5", "space_group": "C2/m", "property": "lattice thermal conductivity", "of": {"temperature_K": 600}, "method": {"name": "the phonons' Boltzmann equation with three-phonon, four-phonon and isotope scattering, and wave-like tunnelling between branches, on forces from r²SCAN+rVV10", "program": "The DFT code, phono3py 4.13 and FourPhonon 1.3, with our own scripts for the force constants", "known_error": "In our test of r²SCAN near 300 K on 7 crystals with such strongly damped phonons, it was typically a factor of 1.4 from the measured value, and mostly too low."}, "notes": ["Te and S are ordered here on sites with like surroundings, over which a real sample may mix them at random. The conductivity is the ordered model's. Scattering by disorder is left out, so the disordered alloy's may be several times lower, above all where it mixes unlike masses.", "The conductivity is a mean over directions, for the perfect lattice as it is at 0 K, whether or not that survives to this temperature.", "The force constants were fitted to the forces in 118 randomly displaced supercells, with Born charges found by perturbation theory with r²SCAN.", "The strongest bonds set the cubic forces' share, which says little of a loosely held atom.", "The carriers' medians are weighted by the heat that each mode carries, and that of the free path needn't be the product of the other two. These medians follow whichever modes still carry the heat, so more scattering can raise them.", "Branches are counted from the lowest at each wavevector.", "The phonons' mesh has 810 wavevectors, and a listed mode's share of the heat is that of all its equivalent wavevectors together. The modes nearest Γ also stand for the longer waves that the mesh misses, so their shares, and those of the lowest frequencies, depend on the mesh.", "Tunnelling between branches is in the conductivity, and is left out of the shares of the heat and of the medians.", "This cell is nearly made up of copies of a smaller one, whose branches it folds together, so tunnelling's share isn't settled. In our test, on structures that a learned potential relaxed and with its forces, practically pure MgO, Si and AlN in cells of 16 to 64 atoms got 11 to 25% less conductivity than in their own cells, and up to 22% of it counted as tunnelling, against under 1%.", "An element's sites are numbered in the order in which the structure lists them.", "Wavevectors q are in the reciprocal axes of the conventional cell. After ≡ comes the shortest equivalent one.", "The values leave out spin–orbit coupling.", "The remaining notes are on the crystal's structure and ground state.", "The gap in r²SCAN+rVV10 is typically 20 to 30% too narrow, by our tests.", "With spin–orbit coupling a gap in r²SCAN+rVV10 is usually too narrow, so it needn't be nearer the real one than the gap without."], "caution": "Some of these results are doubtful; see the notes after them.", "structure": {"cell": {"a": 7.965, "b": 13.789, "c": 7.955, "beta": 109.55}, "sites": [["Ba", "4i", 0.2614, 0, 0.7402], ["Ba", "8j", 0.2397, 0.3255, 0.7443], ["Te", "2a", 0, 0, 0], ["S", "2d", 0, 0.5, 0.5], ["S", "4g", 0, 0.333, 0], ["S", "4h", 0, 0.1642, 0.5]], "relaxed_in": "r²SCAN+rVV10", "starting_structure": "a calculated one from the Alexandria database"}, "values": {"conductivity_W_per_m_K": 1.6, "conductivity_by_axis_W_per_m_K": {"a": 1.6, "b": 1.5, "c": 1.7}, "principal_conductivities_W_per_m_K": [1.5, 1.5, 1.7], "isotopically_pure_conductivity_W_per_m_K": 1.6, "conductivity_in_100_nm_grains_W_per_m_K": 1.1, "conductivity_by_axis_within_one_100_nm_grain_W_per_m_K": {"a": 1.1, "b": 1.0, "c": 1.2}, "frequency_below_which_heat_is_carried_in_100_nm_grains_cm-1": {"50%": 40, "90%": 89}, "percent_of_heat_by_the_lowest_three_branches_in_100_nm_grains": 76, "lattice_thermal_diffusivity_mm2_per_s": 1.3, "isochoric_heat_capacity_MJ_per_m3_K": 1.2, "heat_carriers": {"median_free_path_nm": 30, "median_speed_km_per_s": 1.9, "median_lifetime_ps": 14, "percent_of_heat_capacity_that_carries_half_the_heat": 0.78}, "frequency_below_which_heat_is_carried_cm-1": {"50%": 31, "90%": 74}, "percent_of_heat_by_frequency_cm-1": {"0 to 10": 3, "10 to 20": 27, "20 to 30": 18, "30 to 40": 16, "40 to 50": 14, "50 to 60": 8, "60 to 70": 3, "70 to 80": 3, "80 to 90": 2, "90 to 100": 2, "over 100": 5}, "percent_of_heat_by_branch": {"1": 43, "2": 20, "3": 21, "4": 2, "5": 1, "6": 1, "7 to 36": 12}, "modes_that_carry_the_most_heat": [{"branch": 3, "at": "q = (0, 0, 1/9)", "equivalent_wavevectors": 2, "frequency_cm-1": 19, "speed_km_per_s": 3.8, "lifetime_ps": 72, "percent_of_heat": 3.4}, {"branch": 3, "at": "q = (1/9, 0, 0)", "equivalent_wavevectors": 2, "frequency_cm-1": 19, "speed_km_per_s": 3.8, "lifetime_ps": 70, "percent_of_heat": 3.3}, {"branch": 1, "at": "q = (0, 1/5, 0)", "equivalent_wavevectors": 2, "frequency_cm-1": 9, "speed_km_per_s": 1.9, "lifetime_ps": 240, "percent_of_heat": 3.0}, {"branch": 2, "at": "q = (1/9, 0, −1/9)", "equivalent_wavevectors": 2, "frequency_cm-1": 11, "speed_km_per_s": 1.9, "lifetime_ps": 240, "percent_of_heat": 2.9}, {"branch": 1, "at": "q = (0, 1/5, 1/9)", "equivalent_wavevectors": 4, "frequency_cm-1": 13, "speed_km_per_s": 2.0, "lifetime_ps": 110, "percent_of_heat": 2.6}, {"branch": 1, "at": "q = (1/9, 1/5, 0)", "equivalent_wavevectors": 4, "frequency_cm-1": 13, "speed_km_per_s": 2.0, "lifetime_ps": 100, "percent_of_heat": 2.3}, {"branch": 1, "at": "q = (1/9, 0, −1/9)", "equivalent_wavevectors": 2, "frequency_cm-1": 11, "speed_km_per_s": 1.9, "lifetime_ps": 190, "percent_of_heat": 2.2}, {"branch": 1, "at": "q = (1/9, 1/5, 1/9)", "equivalent_wavevectors": 4, "frequency_cm-1": 18, "speed_km_per_s": 1.8, "lifetime_ps": 110, "percent_of_heat": 1.7}], "heat_capacity_weighted_anharmonic_linewidth_percent_of_frequency": 6.7, "cubic_forces_at_classical_thermal_displacements_percent_of_harmonic": 28, "four_phonon_percent_of_heat_carrying_phonons_scattering": 11, "tunnelling_percent_of_conductivity": null}, "ground_state": {"method": "r²SCAN+rVV10", "program": "dft", "energy_above_hull_meV_per_atom": 27, "magnetic_order": "none"}, "notes_on_the_results": {"notes": ["The direction of the lowest principal value lies along b.", "The conductivity would be 12% higher without four-phonon scattering, and unchanged in the relaxation-time approximation.", "Our own correction for the longest sound waves, which phono3py's mesh samples poorly, gives 11% of the conductivity.", "The grains' walls are taken to scatter every phonon. The conductivity in grains includes 0.21 W/(m K) of tunnelling, which was calculated again with the walls' scattering added to the modes' widths. The values by axis within one grain include tunnelling.", "Tunnelling isn't calculated again for the mean values without four-phonon scattering and with one isotope of each element, but is held at 0.21 W/(m K).", "By the fitted force constants, the lowest optical mode at Γ is 64 cm⁻¹, with 75% of its kinetic energy on Ba (52% on Ba1 and 23% on Ba2) and 24% on Te; and the lowest mode of the waves that double the cell, at the zone-boundary point q = (1, 0, 0) ≡ (0, 1, 0), is 44 cm⁻¹, with 63% of its kinetic energy on Ba (48% on Ba1 and 16% on Ba2) and 29% on Te. A mode can be low because its atoms are heavy, so these shares needn't show which atom is held most loosely.", "At 600 K its phonons are strongly damped. Heat then also shifts their frequencies, which is left out, and can change the value by a third or more.", "A separate calculation of its harmonic spectrum, by frozen waves, found no imaginary mode at its own wavevectors."]}, "run_times": {"this_property": ["Drawing of randomly displaced supercells: 1 s on 4 vCPUs (AMD EPYC).", "r²SCAN+rVV10 single point, 122 runs: from 4 s (36 atoms, 4 k-points) to 28 s (60 atoms, 2×2×2 k-mesh) on 16 vCPUs (AMD EPYC), summing to 24 min.", "r²SCAN DFPT permittivity and Born charges with their ground state (12 atoms, 36 k-points, further k-points of its own for the field's response): 29 s on 16 vCPUs (AMD EPYC).", "phono3py and FourPhonon, phonon Boltzmann transport with three-phonon scattering and randomly sampled four-phonon processes, after a fit of force constants to given forces (12 atoms, 810 three-phonon q-points): 6.8 min on 16 vCPUs (AMD EPYC).", "Together these used 8.4 vCPU-hours."]}}